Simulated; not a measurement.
{"material": "amorphous Hf₀.₉Ti₀.₁O₂ on SiGe₃", "family": "amorphous insulators on silicon, germanium and other cubic channels", "design": {"channel": "SiGe3", "host": "Hf", "guest": "Ti", "share": 0.1, "nitrogen": 0}, "what": "one periodic stack of amorphous Hf₀.₉Ti₀.₁O₂ and SiGe₃(001), with two interfaces", "formula": "Hf36Ti4Ge64O96Si24", "method": "A stack is periodic, with two abrupt interfaces on SiGe₃(001), and has no native oxide, interlayer, hydrogen or fixed charge. The insulator has just enough extra anions to take the electrons of the faces' cut bonds. The channel is an unstrained, ordered cell of eight atoms, and not a random alloy. The insulator was melted and quenched between the faces by the learned potential PET-MAD, with every mass set to 25 u, under restraints that keep the channel whole, its back bonds free of anions, the anions apart and the film unpolarised. Then r²SCAN relaxed it for up to about eight steps at one k-point, with the channel's inner planes held, and lined up the two sides by the potentials at their atoms. The insulator's edges are medians over 6 cells of the glass alone, which PET-MAD quenched and r²SCAN relaxed. They are from PBE0 with 1/ε∞ of exact exchange, in one snapshot of PET-MAD's zero-point and 300 K vibrations. The channel's edges are HSE06's at r²SCAN's lattice, with the valence edge raised as spin–orbit coupling raises r²SCAN's. The code is our DFT code, but for the channel's lattice and spin–orbit shift and the glass's ε∞, which are VASP's.", "check_against_measurements": {"summary": "This method failed its check, against internal photoemission from one group on 12 channels and photoemission from seven groups on silicon. Between channels, a change in the insulator's conduction edge over the channel's valence edge was 0.68 eV off (root mean square), where 0.5 was allowed and predicting no change gives 0.70. A change of insulator was 0.69 eV off for electrons, against 0.64, and 0.87 for holes, against 0.92. Without silica, both were about twice as far off as predicting no change. Against internal photoemission, the conduction edges of insulators other than silica lay 0.5 eV too low on silicon, on average, and 0.5 eV too high on germanium. Barriers for holes were 0.7 eV too high on average, and Al₂O₃'s and HfO₂'s on silicon 0.9 to 2.3 eV too high. Nine of the alloy channels weren't compared, SiGe among them. The channel's gap, which the barrier for electrons subtracts, is unchecked, as are the density, the permittivity and the bonds.", "properties": {}}, "caveats": ["The potential feels no long-range field, and it sets where the ions near the interface end up, and so the interface's dipole. Melting eight pairs again in r²SCAN moved their mean barriers by up to 0.7 eV, and the standard errors leave that out.", "A stack has a gap if r²SCAN gives it over 0.3 eV at its one k-point. The others are averaged in, and the mean is unsound if they are the majority.", "By our own rule, a cell is partly crystallised if its cations' strongest Bragg peak is over half a perfect crystal's. Glassy ones have 0.15 to 0.4 of it, and some lie between.", "The hybrid's gaps of these glasses can miss those of real films by about 2 eV either way. Silica's is 9.9 eV against a measured 8.9 (Afanas'ev and Stesmans, 2000)."], "this_stack": {"electron_barrier_ev": 2.064, "hole_barrier_ev": 2.943, "r2scan_gap_at_one_k_point_ev": 1.23}, "mean_of_all_stacks": {"electron_barrier_ev": 2.162, "hole_barrier_ev": 2.843, "percent_with_a_gap": 100.0}, "partly_crystallised": false, "strongest_bragg_peak_of_the_cations": 0.334, "mean_atom_of_the_channel_faces": {"bonds_to_insulator_anions": 2.125, "bonds_to_insulator_cations": 0.0, "bonds_along_the_face": 0.0, "share_with_under_four_bonds": 0.0}, "largest_force_left_ev_angstrom": 0.129, "quench_ps": 13.8, "structure_from_learned_potential": {"lattice_angstrom": [[11.229, 0.0, 0.0], [0.0, 11.229, 0.0], [0.0, 0.0, 29.9]], "sites_fractional": [["Ge", 0.0203, 0.0275, 0.4727], ["Ge", 0.2546, 0.2595, 0.4703], ["Ge", 0.0169, 0.5213, 0.4619], ["Ge", 0.2205, 0.7371, 0.4661], ["Ge", 0.5225, 0.0082, 0.4681], ["Ge", 0.7252, 0.2323, 0.4719], ["Ge", 0.4869, 0.5015, 0.4665], ["Ge", 0.7742, 0.7605, 0.471], ["Ge", 0.3755, 0.1226, 0.4245], ["Ge", 0.3711, 0.6351, 0.4202], ["Ge", 0.8724, 0.1283, 0.4249], ["Ge", 0.8733, 0.6283, 0.4185], ["Si", 0.1344, 0.3807, 0.4206], ["Si", 0.1217, 0.8861, 0.4225], ["Si", 0.6292, 0.3809, 0.4244], ["Si", 0.6392, 0.8764, 0.4227], ["Si", 0.2506, 0.0013, 0.3771], ["Si", 0.2533, 0.5023, 0.3749], ["Si", 0.7538, 0.0013, 0.3764], ["Si", 0.7491, 0.4989, 0.3762], ["Ge", 0.0021, 0.2541, 0.3776], ["Ge", 0.002, 0.7572, 0.3755], ["Ge", 0.5023, 0.2529, 0.378], ["Ge", 0.5068, 0.7576, 0.3767], ["Ge", 0.1264, 0.1236, 0.3286], ["Ge", 0.3736, 0.3764, 0.3286], ["Ge", 0.1264, 0.6236, 0.3286], ["Ge", 0.3736, 0.8764, 0.3286], ["Ge", 0.6264, 0.1236, 0.3286], ["Ge", 0.8736, 0.3764, 0.3286], ["Ge", 0.6264, 0.6236, 0.3286], ["Ge", 0.8736, 0.8764, 0.3286], ["Ge", 0.0014, 0.9986, 0.2806], ["Ge", 0.2486, 0.2514, 0.2806], ["Ge", 0.0014, 0.4986, 0.2806], ["Ge", 0.2486, 0.7514, 0.2806], ["Ge", 0.5014, 0.9986, 0.2806], ["Ge", 0.7486, 0.2514, 0.2806], ["Ge", 0.5014, 0.4986, 0.2806], ["Ge", 0.7486, 0.7514, 0.2806], ["Ge", 0.3736, 0.1236, 0.2337], ["Ge", 0.3736, 0.6236, 0.2337], ["Ge", 0.8736, 0.1236, 0.2337], ["Ge", 0.8736, 0.6236, 0.2337], ["Si", 0.1264, 0.3764, 0.2337], ["Si", 0.1264, 0.8764, 0.2337], ["Si", 0.6264, 0.3764, 0.2337], ["Si", 0.6264, 0.8764, 0.2337], ["Si", 0.2486, 0.9986, 0.1878], ["Si", 0.2486, 0.4986, 0.1878], ["Si", 0.7486, 0.9986, 0.1878], ["Si", 0.7486, 0.4986, 0.1878], ["Ge", 0.0014, 0.2514, 0.1878], ["Ge", 0.0014, 0.7514, 0.1878], ["Ge", 0.5014, 0.2514, 0.1878], ["Ge", 0.5014, 0.7514, 0.1878], ["Ge", 0.1264, 0.1236, 0.1408], ["Ge", 0.3736, 0.3764, 0.1408], ["Ge", 0.1264, 0.6236, 0.1408], ["Ge", 0.3736, 0.8764, 0.1408], ["Ge", 0.6264, 0.1236, 0.1408], ["Ge", 0.8736, 0.3764, 0.1408], ["Ge", 0.6264, 0.6236, 0.1408], ["Ge", 0.8736, 0.8764, 0.1408], ["Ge", 0.9931, 0.0026, 0.0911], ["Ge", 0.254, 0.2452, 0.0944], ["Ge", 0.0073, 0.495, 0.0901], ["Ge", 0.2481, 0.7491, 0.0889], ["Ge", 0.5037, 0.9936, 0.0934], ["Ge", 0.7544, 0.2534, 0.0903], ["Ge", 0.5027, 0.5014, 0.0925], ["Ge", 0.7603, 0.7476, 0.0917], ["Ge", 0.3687, 0.1103, 0.0481], ["Ge", 0.3764, 0.612, 0.0399], ["Ge", 0.8666, 0.1223, 0.0373], ["Ge", 0.8683, 0.6047, 0.0425], ["Si", 0.1482, 0.3716, 0.045], ["Si", 0.1117, 0.8747, 0.0457], ["Si", 0.6408, 0.3929, 0.0461], ["Si", 0.6435, 0.8883, 0.0473], ["Si", 0.2296, 0.9982, 0.0003], ["Si", 0.2983, 0.4456, 0.9926], ["Si", 0.7014, 0.0401, 0.9893], ["Si", 0.7188, 0.5084, 0.9809], ["Ge", 0.0432, 0.2215, 0.0012], ["Ge", 0.9805, 0.7514, 0.9965], ["Ge", 0.5053, 0.2514, 0.0141], ["Ge", 0.539, 0.7384, 0.0053], ["O", 0.3252, 0.1733, 0.6741], ["O", 0.2241, 0.52, 0.5596], ["O", 0.9281, 0.6879, 0.8065], ["O", 0.1231, 0.5267, 0.7455], ["O", 0.7871, 0.8059, 0.7313], ["O", 0.2595, 0.7799, 0.5199], ["Hf", 0.3063, 0.5793, 0.7519], ["O", 0.0232, 0.9101, 0.7824], ["O", 0.3736, 0.608, 0.6857], ["O", 0.9523, 0.4257, 0.7892], ["O", 0.6281, 0.6611, 0.8815], ["Ti", 0.3774, 0.0178, 0.7739], ["O", 0.6173, 0.1249, 0.4861], ["O", 0.4546, 0.9304, 0.6339], ["O", 0.703, 0.6877, 0.5156], ["O", 0.971, 0.6968, 0.571], ["O", 0.5798, 0.2089, 0.6992], ["O", 0.1124, 0.7334, 0.8555], ["O", 0.4969, 0.9415, 0.5202], ["Hf", 0.889, 0.3703, 0.559], ["O", 0.5806, 0.1153, 0.6066], ["Hf", 0.583, 0.9453, 0.577], ["O", 0.0892, 0.4947, 0.877], ["O", 0.2427, 0.53, 0.8163], ["O", 0.4989, 0.5419, 0.5257], ["O", 0.4461, 0.8835, 0.7964], ["O", 0.036, 0.2741, 0.9449], ["O", 0.8899, 0.5425, 0.6952], ["O", 0.6676, 0.6529, 0.9759], ["O", 0.5203, 0.3085, 0.5513], ["Hf", 0.1206, 0.1448, 0.8971], ["O", 0.8499, 0.4955, 0.863], ["Hf", 0.4537, 0.4486, 0.6651], ["O", 0.5759, 0.7617, 0.6993], ["Hf", 0.4393, 0.9533, 0.9155], ["Hf", 0.0158, 0.0994, 0.78], ["O", 0.836, 0.312, 0.7016], ["Hf", 0.1373, 0.4318, 0.615], ["O", 0.849, 0.4795, 0.9592], ["O", 0.4965, 0.5728, 0.6158], ["Hf", 0.7727, 0.423, 0.65], ["Hf", 0.7272, 0.1862, 0.7336], ["O", 0.8534, 0.991, 0.8459], ["O", 0.1085, 0.6337, 0.4889], ["Hf", 0.0581, 0.562, 0.8131], ["O", 0.4642, 0.6112, 0.7896], ["Hf", 0.9656, 0.8515, 0.8437], ["O", 0.7541, 0.6196, 0.6373], ["Hf", 0.9566, 0.4156, 0.9099], ["O", 0.5826, 0.7715, 0.5955], ["Ti", 0.6422, 0.2613, 0.5852], ["O", 0.2677, 0.2664, 0.5317], ["Hf", 0.1401, 0.1433, 0.5591], ["O", 0.6516, 0.0443, 0.7895], ["O", 0.5954, 0.1403, 0.9833], ["O", 0.326, 0.3891, 0.6202], ["Hf", 0.1618, 0.6916, 0.5665], ["O", 0.3991, 0.3427, 0.9818], ["O", 0.2504, 0.4926, 0.9455], ["O", 0.5978, 0.3586, 0.6331], ["O", 0.2921, 0.9154, 0.9615], ["O", 0.529, 0.8273, 0.955], ["O", 0.5117, 0.1051, 0.8884], ["Hf", 0.7626, 0.6372, 0.8308], ["O", 0.6472, 0.4688, 0.8333], ["Hf", 0.9166, 0.8769, 0.5627], ["O", 0.9411, 0.4705, 0.6155], ["Hf", 0.5756, 0.466, 0.7669], ["Hf", 0.4558, 0.7388, 0.645], ["O", 0.8915, 0.844, 0.4957], ["O", 0.7341, 0.4651, 0.5734], ["O", 0.3537, 0.8299, 0.8801], ["Hf", 0.18, 0.812, 0.9087], ["O", 0.061, 0.3107, 0.5708], ["O", 0.0116, 0.7767, 0.6932], ["Hf", 0.7235, 0.6508, 0.7059], ["O", 0.8569, 0.813, 0.9675], ["O", 0.7088, 0.2213, 0.8623], ["O", 0.7179, 0.9877, 0.9385], ["O", 0.7531, 0.9471, 0.5645], ["Hf", 0.8064, 0.3306, 0.8268], ["O", 0.1317, 0.1431, 0.4851], ["Hf", 0.2735, 0.4627, 0.8788], ["O", 0.5859, 0.8905, 0.8769], ["Ti", 0.2422, 0.922, 0.6133], ["O", 0.2305, 0.2835, 0.8814], ["O", 0.3685, 0.3994, 0.4802], ["O", 0.7669, 0.2582, 0.5283], ["O", 0.1042, 0.1198, 0.834], ["O", 0.4103, 0.5919, 0.8811], ["O", 0.008, 0.0287, 0.7093], ["Hf", 0.001, 0.3991, 0.7246], ["O", 0.4348, 0.36, 0.8716], ["Hf", 0.1515, 0.1485, 0.6836], ["O", 0.0798, 0.2329, 0.7415], ["O", 0.224, 0.0215, 0.7548], ["Hf", 0.6884, 0.0505, 0.8558], ["O", 0.8709, 0.8387, 0.6306], ["O", 0.0728, 0.9447, 0.8948], ["O", 0.2125, 0.9484, 0.6731], ["Hf", 0.3745, 0.4091, 0.5516], ["O", 0.1202, 0.6067, 0.631], ["O", 0.8029, 0.2745, 0.6111], ["Hf", 0.1389, 0.8658, 0.7287], ["O", 0.7344, 0.014, 0.7065], ["O", 0.6692, 0.3156, 0.7749], ["O", 0.3892, 0.1508, 0.8093], ["Hf", 0.6331, 0.6089, 0.5686], ["Hf", 0.5542, 0.4875, 0.8893], ["O", 0.9403, 0.2794, 0.8699], ["O", 0.6258, 0.4434, 0.9463], ["O", 0.9356, 0.4486, 0.5031], ["Hf", 0.4775, 0.0964, 0.667], ["Hf", 0.4894, 0.7443, 0.8407], ["O", 0.0037, 0.0258, 0.5341], ["O", 0.4169, 0.4274, 0.7341], ["O", 0.3016, 0.7634, 0.6083], ["O", 0.143, 0.1005, 0.976], ["O", 0.0919, 0.7242, 0.9548], ["Ti", 0.3846, 0.1954, 0.867], ["O", 0.8627, 0.1876, 0.7833], ["O", 0.1125, 0.3396, 0.6713], ["O", 0.4762, 0.997, 0.7245], ["O", 0.8283, 0.7653, 0.8771], ["O", 0.2788, 0.0404, 0.5747], ["Hf", 0.7142, 0.8005, 0.9275], ["Hf", 0.9482, 0.6591, 0.6392], ["O", 0.6473, 0.7739, 0.8033], ["O", 0.7242, 0.5753, 0.7667], ["O", 0.1027, 0.8674, 0.5892], ["O", 0.2494, 0.747, 0.7502], ["Hf", 0.6232, 0.8944, 0.7524], ["Hf", 0.8803, 0.9124, 0.6903], ["O", 0.2935, 0.0746, 0.8979], ["O", 0.094, 0.1184, 0.6231], ["O", 0.6229, 0.4943, 0.6987]]}, "structure_after_r2scan": {"lattice_angstrom": [[11.229, 0.0, 0.0], [0.0, 11.229, 0.0], [0.0, 0.0, 29.9]], "sites_fractional": [["Ge", 0.0157, 0.0256, 0.4718], ["Ge", 0.2491, 0.2561, 0.4706], ["Ge", 0.0135, 0.5201, 0.4627], ["Ge", 0.2187, 0.7356, 0.4671], ["Ge", 0.5181, 0.0068, 0.4671], ["Ge", 0.7194, 0.2291, 0.4706], ["Ge", 0.4793, 0.4953, 0.466], ["Ge", 0.7662, 0.7568, 0.4704], ["Ge", 0.3707, 0.1212, 0.4251], ["Ge", 0.3681, 0.633, 0.4207], ["Ge", 0.8693, 0.1272, 0.4247], ["Ge", 0.87, 0.6258, 0.4191], ["Si", 0.1312, 0.3798, 0.4219], ["Si", 0.1198, 0.8833, 0.4234], ["Si", 0.6254, 0.3796, 0.4246], ["Si", 0.6348, 0.8752, 0.4227], ["Si", 0.248, 0.9994, 0.3768], ["Si", 0.2508, 0.4998, 0.3749], ["Si", 0.7518, 0.9993, 0.376], ["Si", 0.7471, 0.4974, 0.3758], ["Ge", 0.0011, 0.2534, 0.3774], ["Ge", 0.9998, 0.7551, 0.3755], ["Ge", 0.4995, 0.2507, 0.3778], ["Ge", 0.5045, 0.7553, 0.3762], ["Ge", 0.1264, 0.1236, 0.3286], ["Ge", 0.3736, 0.3764, 0.3286], ["Ge", 0.1264, 0.6236, 0.3286], ["Ge", 0.3736, 0.8764, 0.3286], ["Ge", 0.6264, 0.1236, 0.3286], ["Ge", 0.8736, 0.3764, 0.3286], ["Ge", 0.6264, 0.6236, 0.3286], ["Ge", 0.8736, 0.8764, 0.3286], ["Ge", 0.0014, 0.9986, 0.2806], ["Ge", 0.2486, 0.2514, 0.2806], ["Ge", 0.0014, 0.4986, 0.2806], ["Ge", 0.2486, 0.7514, 0.2806], ["Ge", 0.5014, 0.9986, 0.2806], ["Ge", 0.7486, 0.2514, 0.2806], ["Ge", 0.5014, 0.4986, 0.2806], ["Ge", 0.7486, 0.7514, 0.2806], ["Ge", 0.3736, 0.1236, 0.2337], ["Ge", 0.3736, 0.6236, 0.2337], ["Ge", 0.8736, 0.1236, 0.2337], ["Ge", 0.8736, 0.6236, 0.2337], ["Si", 0.1264, 0.3764, 0.2337], ["Si", 0.1264, 0.8764, 0.2337], ["Si", 0.6264, 0.3764, 0.2337], ["Si", 0.6264, 0.8764, 0.2337], ["Si", 0.2486, 0.9986, 0.1878], ["Si", 0.2486, 0.4986, 0.1878], ["Si", 0.7486, 0.9986, 0.1878], ["Si", 0.7486, 0.4986, 0.1878], ["Ge", 0.0014, 0.2514, 0.1878], ["Ge", 0.0014, 0.7514, 0.1878], ["Ge", 0.5014, 0.2514, 0.1878], ["Ge", 0.5014, 0.7514, 0.1878], ["Ge", 0.1264, 0.1236, 0.1408], ["Ge", 0.3736, 0.3764, 0.1408], ["Ge", 0.1264, 0.6236, 0.1408], ["Ge", 0.3736, 0.8764, 0.1408], ["Ge", 0.6264, 0.1236, 0.1408], ["Ge", 0.8736, 0.3764, 0.1408], ["Ge", 0.6264, 0.6236, 0.1408], ["Ge", 0.8736, 0.8764, 0.1408], ["Ge", 0.9925, 0.0017, 0.0916], ["Ge", 0.2525, 0.2442, 0.0941], ["Ge", 0.005, 0.4953, 0.0905], ["Ge", 0.2473, 0.7472, 0.0894], ["Ge", 0.5028, 0.9932, 0.0939], ["Ge", 0.7543, 0.2523, 0.0905], ["Ge", 0.5011, 0.5009, 0.0925], ["Ge", 0.7605, 0.747, 0.092], ["Ge", 0.3634, 0.1037, 0.0476], ["Ge", 0.3712, 0.6096, 0.0391], ["Ge", 0.8641, 0.1187, 0.037], ["Ge", 0.862, 0.6004, 0.0422], ["Si", 0.142, 0.3694, 0.0446], ["Si", 0.1068, 0.8691, 0.0464], ["Si", 0.6351, 0.3873, 0.0466], ["Si", 0.6398, 0.8838, 0.0479], ["Si", 0.2218, 0.9924, 0.0014], ["Si", 0.2921, 0.4421, 0.9932], ["Si", 0.6959, 0.0338, 0.9906], ["Si", 0.7102, 0.5025, 0.9834], ["Ge", 0.0383, 0.2184, 0.0011], ["Ge", 0.9744, 0.7469, 0.9977], ["Ge", 0.4993, 0.246, 0.0161], ["Ge", 0.5326, 0.7359, 0.0069], ["O", 0.3071, 0.1628, 0.6744], ["O", 0.214, 0.514, 0.5603], ["O", 0.9147, 0.6796, 0.8075], ["O", 0.1082, 0.5161, 0.7458], ["O", 0.7718, 0.8012, 0.7304], ["O", 0.2565, 0.7743, 0.5215], ["Hf", 0.2913, 0.5704, 0.7513], ["O", 0.0101, 0.9014, 0.7828], ["O", 0.3611, 0.5999, 0.685], ["O", 0.936, 0.4181, 0.7893], ["O", 0.614, 0.6543, 0.8817], ["Ti", 0.3618, 0.0093, 0.7732], ["O", 0.6097, 0.1249, 0.4857], ["O", 0.4403, 0.9215, 0.6339], ["O", 0.6957, 0.6853, 0.5158], ["O", 0.9597, 0.693, 0.5704], ["O", 0.5596, 0.2037, 0.6987], ["O", 0.0988, 0.7247, 0.8565], ["O", 0.4893, 0.9406, 0.5193], ["Hf", 0.8792, 0.3669, 0.5583], ["O", 0.567, 0.1083, 0.6068], ["Hf", 0.5714, 0.9392, 0.5765], ["O", 0.0754, 0.4824, 0.8763], ["O", 0.2293, 0.5214, 0.8159], ["O", 0.4901, 0.5377, 0.525], ["O", 0.43, 0.8755, 0.7962], ["O", 0.0245, 0.2641, 0.9439], ["O", 0.8755, 0.5345, 0.6951], ["O", 0.6579, 0.6485, 0.978], ["O", 0.5119, 0.3049, 0.5514], ["Hf", 0.109, 0.135, 0.8968], ["O", 0.8329, 0.4892, 0.8639], ["Hf", 0.4426, 0.441, 0.6651], ["O", 0.5616, 0.7534, 0.6991], ["Hf", 0.4284, 0.9455, 0.9159], ["Hf", 0.9959, 0.091, 0.7804], ["O", 0.8187, 0.305, 0.7009], ["Hf", 0.1256, 0.4262, 0.6152], ["O", 0.838, 0.4673, 0.9604], ["O", 0.4858, 0.5641, 0.615], ["Hf", 0.7611, 0.4176, 0.6489], ["Hf", 0.7085, 0.1804, 0.7325], ["O", 0.8417, 0.9855, 0.8438], ["O", 0.1031, 0.6343, 0.4899], ["Hf", 0.0447, 0.5526, 0.8131], ["O", 0.4481, 0.6059, 0.7887], ["Hf", 0.9533, 0.8438, 0.844], ["O", 0.7422, 0.6153, 0.6372], ["Hf", 0.9409, 0.4064, 0.9094], ["O", 0.57, 0.7656, 0.5949], ["Ti", 0.6317, 0.2529, 0.5851], ["O", 0.2601, 0.262, 0.5322], ["Hf", 0.1303, 0.1393, 0.5591], ["O", 0.6359, 0.0358, 0.7885], ["O", 0.5938, 0.1366, 0.9854], ["O", 0.3144, 0.3814, 0.6206], ["Hf", 0.1508, 0.6852, 0.5655], ["O", 0.3926, 0.3392, 0.984], ["O", 0.2422, 0.4832, 0.9453], ["O", 0.5881, 0.3521, 0.6327], ["O", 0.2819, 0.9107, 0.9618], ["O", 0.5194, 0.8232, 0.9561], ["O", 0.4991, 0.0977, 0.8892], ["Hf", 0.7485, 0.6316, 0.8309], ["O", 0.631, 0.4625, 0.8329], ["Hf", 0.9061, 0.8735, 0.5613], ["O", 0.93, 0.4655, 0.6154], ["Hf", 0.5606, 0.4608, 0.7665], ["Hf", 0.4436, 0.73, 0.6441], ["O", 0.8828, 0.8408, 0.4952], ["O", 0.7254, 0.4619, 0.5732], ["O", 0.3427, 0.8215, 0.8807], ["Hf", 0.1691, 0.8051, 0.9088], ["O", 0.051, 0.3059, 0.5711], ["O", 0.9927, 0.7703, 0.6932], ["Hf", 0.712, 0.6436, 0.7059], ["O", 0.8497, 0.8041, 0.9675], ["O", 0.6911, 0.2127, 0.8609], ["O", 0.7113, 0.9804, 0.9399], ["O", 0.7409, 0.9429, 0.5641], ["Hf", 0.7879, 0.3244, 0.8262], ["O", 0.1258, 0.14, 0.4857], ["Hf", 0.2604, 0.4534, 0.8785], ["O", 0.5744, 0.885, 0.877], ["Ti", 0.2312, 0.9143, 0.6134], ["O", 0.2182, 0.2732, 0.8804], ["O", 0.3606, 0.395, 0.4809], ["O", 0.7609, 0.2542, 0.5271], ["O", 0.085, 0.1132, 0.834], ["O", 0.3966, 0.5833, 0.8801], ["O", 0.9916, 0.021, 0.7096], ["Hf", 0.985, 0.3905, 0.7248], ["O", 0.4223, 0.3509, 0.8729], ["Hf", 0.1331, 0.1423, 0.6832], ["O", 0.0607, 0.2242, 0.7418], ["O", 0.208, 0.0117, 0.7551], ["Hf", 0.6749, 0.0419, 0.8541], ["O", 0.8591, 0.836, 0.6292], ["O", 0.0602, 0.9372, 0.8951], ["O", 0.1943, 0.9397, 0.6727], ["Hf", 0.3658, 0.4058, 0.552], ["O", 0.1069, 0.6015, 0.6307], ["O", 0.7912, 0.2691, 0.6102], ["Hf", 0.122, 0.8579, 0.7284], ["O", 0.717, 0.0087, 0.7049], ["O", 0.6507, 0.3087, 0.7742], ["O", 0.3763, 0.1409, 0.8091], ["Hf", 0.6231, 0.6045, 0.5678], ["Hf", 0.5413, 0.4808, 0.8898], ["O", 0.9187, 0.2718, 0.8699], ["O", 0.6148, 0.4454, 0.9469], ["O", 0.9317, 0.4501, 0.5045], ["Hf", 0.4602, 0.0883, 0.6663], ["Hf", 0.4754, 0.7369, 0.8406], ["O", 0.9959, 0.0215, 0.5331], ["O", 0.4024, 0.42, 0.7337], ["O", 0.2888, 0.7548, 0.6088], ["O", 0.136, 0.0956, 0.9774], ["O", 0.0855, 0.7173, 0.9557], ["Ti", 0.3724, 0.1867, 0.8669], ["O", 0.8435, 0.1813, 0.7826], ["O", 0.0977, 0.3339, 0.6716], ["O", 0.4614, 0.9895, 0.7237], ["O", 0.8132, 0.7616, 0.8767], ["O", 0.2678, 0.0372, 0.5766], ["Hf", 0.7048, 0.7944, 0.9288], ["Hf", 0.9358, 0.6552, 0.6383], ["O", 0.6324, 0.7671, 0.8028], ["O", 0.7103, 0.5691, 0.7669], ["O", 0.0926, 0.8622, 0.588], ["O", 0.231, 0.7373, 0.7495], ["Hf", 0.6069, 0.8857, 0.7511], ["Hf", 0.8636, 0.9083, 0.6888], ["O", 0.281, 0.0656, 0.897], ["O", 0.0764, 0.1143, 0.6227], ["O", 0.6083, 0.4896, 0.6986]]}, "definitions": "The barrier for holes is the channel's valence edge less the insulator's, and that for electrons is the insulator's conduction edge less the channel's. By our own rule, the glass's valence edge passes over one filled level for every 20 anions, which in oxides usually puts it 0.2 to 0.7 eV under the highest, and with nitrogen can put it further. Its conduction edge passes over up to as many empty levels that are spread over fewer than ten atoms.", "run_times": ["r²SCAN and HSE06 on the channel's crystal in our DFT code (8 atoms): 227 s on 16 vCPUs (AMD EPYC).", "melt, quench and vibrations of the glass with PET-MAD, 6 runs (99 atoms): 1,401 to 1,451 s each on 4 vCPUs (AMD EPYC).", "r²SCAN relaxation of the glass in our DFT code, 6 runs (99 atoms): 182 to 562 s each on 16 vCPUs (AMD EPYC).", "levels of the glass in our DFT code, once with HSE06 and twice with dielectric-dependent PBE0, 6 runs (99 atoms): 435 to 839 s each on 16 vCPUs (AMD EPYC, Intel Xeon).", "melt and quench of the insulator on the channel with PET-MAD, 10 runs (224 atoms): 720 to 3,553 s each on 16 vCPUs (AMD EPYC, Intel Xeon).", "r²SCAN relaxation of the stack in our DFT code, 10 runs (224 atoms): 289 to 1,115 s each on 16 vCPUs (AMD EPYC, Intel Xeon)."]}